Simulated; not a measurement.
{"reaction": "ZrCl2(OH)2 → ZrCl2(OH) + OH", "what": "Loss of OH from dichlorodihydroxozirconium as a radical, in the gas", "ligands": {"OH": "hydroxo"}, "about": "Each species is calculated as one uncharged molecule in vacuum, in its lowest form found, whatever its form in a real solid, liquid or vapour. Molecules are chosen to fill series, and some have never been made.", "series": ["Loss of OH from MCl2(OH)2 as a radical, in the gas", "Loss of X from ZrCl2X2 as a radical, in the gas", "Loss of OH from Zr(OH)2Z2 as a radical, in the gas", "Loss of OH from Zr(OH)ₙCl₄₋ₙ as a radical, in the gas"], "method": {"program": "The DFT code, in Gaussian basis sets, with all electrons and scalar relativity (X2C).", "structures": "Shapes, conformers and spins were searched with the learned potential OrbMol-v2. The lowest few of each spin were then relaxed in PBE0-D3(BJ), which also gave the harmonic vibrations. That used x2c-TZVPPall on C and H, and the energies' basis on other atoms.", "energies": "Single points on those structures, each with a search for lower electronic states, in x2c-TZVPPall (quadruple zeta from K on) with added diffuse functions, and with no counterpoise correction. Open shells are unrestricted, and so is a singlet where that lowers it. Each species has the spin that is lowest in ωB97M-V, which is the main method. ωB97M(2) is a double hybrid. Its second-order term can fail badly for a partly filled d shell, above all in the first row.", "CCSD(T)": "On restricted Hartree–Fock orbitals, in x2c-TZVPPall, plus MP2's change on going to x2c-QZVPPall with added diffuse functions. Hf to Hg instead have cc-pwCVTZ-PP and cc-pwCVQZ-PP, with core potentials. The valence is correlated, with any shells just under it, and the rest is frozen. It isn't extrapolated to a complete basis.", "thermal_terms": "An ideal gas at 1 bar, of rigid rotors with PBE0-D3(BJ)'s unscaled harmonic vibrations. The entropy of modes under about 100 cm⁻¹ is damped by Grimme's formula. Only one conformer counts, so entropies and free energies of floppy molecules are rough. All the methods share these terms, and the spin–orbit shift.", "charges_and_bond_orders": "Intrinsic charges and spin populations come from the DFT code's own form of intrinsic atomic orbitals, and bond orders are Wiberg–Mayer indices in similar orbitals.", "spin_orbit_coupling": "Its shift is that of self-consistent two-component PBE0, in a triple-zeta basis with spin–orbit core potentials on heavy atoms. A light degenerate radical has its first-order lowering instead, and a free F, Cl or Br atom has its hydride's shift plus that lowering (an atom's from the DFT code's built-in PBE atom)."}, "check_against_measurements": "This reaction counts as unchecked, as the check had too few cases like it. On 30 measured transition metals' bond enthalpies (nearly all to F, Cl or methyl, and none of them to Zr or Hf), ωB97M-V is off by a mean of 18 kJ/mol (4.8%), and passes the marks that were set beforehand.", "check_of_the_search": "Of 139 random reactions that were searched again, with 2.5 times the effort and other random starts, 0 of 263 species and 2 of 32 saddles came out over 4 kJ/mol lower. The largest fall in a barrier was 41 kJ/mol (13%). The reaction enthalpies moved by a mean of 0.1 kJ/mol (0.04%). That leaves out 1 whose repeat hadn't ended.", "products_less_reactants": {"enthalpy_at_298_K_kJ_per_mol": {"ωB97M-V": 523.2, "PBE0-D3(BJ)": 510.7, "r²SCAN-D4": 514.3, "ωB97M(2)": 524.3, "CCSD(T)": 522.9}, "agreement": "The 5 values agree on its sign. They span 14 kJ/mol, or 3% of ωB97M-V's.", "its_parts_kJ_per_mol": {"ωB97M-V electronic energy": 531.5, "spin–orbit shift": -0.9, "PBE0-D3(BJ) zero-point energy": -10.1, "heating to 298 K": 2.8}, "PBE0-D3(BJ)_entropy_at_298_K_J_per_mol_K": 145, "ωB97M-V_Gibbs_energy_at_1_bar_kJ_per_mol": {"298 K": 480, "500 K": 451, "700 K": 423}, "D3(BJ)_dispersion's_part_of_PBE0's_value_kJ_per_mol": 4.7}, "the_broken_bond_in_PBE0-D3(BJ)": {"ligand": "OH", "distances_Å": {"Zr–O": 1.891}, "bond_order": 1.09, "relaxed_force_constant_N_per_m": 382, "ligand's_intrinsic_charge_e": -0.34, "ligand's_Bader_charge_e": -0.62, "electronic_energy_to_part_the_unrelaxed_fragments_kJ_per_mol": 547, "their_relaxation_afterwards_kJ_per_mol": {"the rest": -28, "the ligand": -1}}, "ceilings_on_the_rate": {"method": "A rough ceiling, as no path was searched: the equilibrium constant, times the rate at which the two products would rejoin if every collision of hard spheres 5 Å across did so, and at most kT/h. A barrier to rejoining, a change of spin or the need to line up makes the real rate lower, perhaps by powers of ten. It's the forward rate alone, in the high-pressure limit, so a small molecule at a reactor's pressure can be far slower, and a surface far faster. The rates aren't checked against measurements, and an error of 10 kJ/mol changes one 8-fold at 300 °C. The methods share their entropies, whose error can be tenfold too, and isn't in the spread.", "200 °C": {"log10_of_the_rate_per_s": {"ωB97M-V": -40.2, "PBE0-D3(BJ)": -38.8, "r²SCAN-D4": -39.2, "ωB97M(2)": -40.3, "CCSD(T)": -40.2}, "spread_across_methods_in_powers_of_ten": 1.5, "in_ωB97M-V": {"set_by": "the products' parting", "ΔH_kJ_per_mol": 522, "log10_of_the_prefactor_of_exp(−ΔH/RT)_per_s": 17.4}}, "300 °C": {"log10_of_the_rate_per_s": {"ωB97M-V": -30.2, "PBE0-D3(BJ)": -29.1, "r²SCAN-D4": -29.4, "ωB97M(2)": -30.3, "CCSD(T)": -30.2}, "spread_across_methods_in_powers_of_ten": 1.2, "in_ωB97M-V": {"set_by": "the products' parting", "ΔH_kJ_per_mol": 521, "log10_of_the_prefactor_of_exp(−ΔH/RT)_per_s": 17.3}}, "400 °C": {"log10_of_the_rate_per_s": {"ωB97M-V": -23.2, "PBE0-D3(BJ)": -22.2, "r²SCAN-D4": -22.5, "ωB97M(2)": -23.3, "CCSD(T)": -23.2}, "spread_across_methods_in_powers_of_ten": 1.1, "in_ωB97M-V": {"set_by": "the products' parting", "ΔH_kJ_per_mol": 520, "log10_of_the_prefactor_of_exp(−ΔH/RT)_per_s": 17.1}}}, "species": [{"species": "ZrCl2(OH)2", "name": "dichlorodihydroxozirconium", "formula": "H2Cl2O2Zr", "spin": "singlet", "starts_relaxed": {"by the learned potential": 32, "by DFT, until clearly higher": 3}, "in_PBE0-D3(BJ)": {"bonds_to_the_centre": [{"ligand": "Cl", "count": 2, "distances_Å": {"Zr–Cl": 2.359}, "bond_order": 0.94, "relaxed_force_constant_N_per_m": 220, "ligand's_intrinsic_charge_e": -0.41}, {"ligand": "OH", "count": 2, "distances_Å": {"Zr–O": 1.891}, "bond_order": 1.09, "relaxed_force_constant_N_per_m": 382, "ligand's_intrinsic_charge_e": -0.34}], "angles_degrees": {"Cl–Zr–Cl": [110], "Cl–Zr–O": [109], "O–Zr–O": [111]}, "centre's_charge_e": {"intrinsic": 1.5, "Bader": 2.56}, "dipole_moment_D": 3.95, "highest_filled_level_eV": -8.94, "orbital_gap_eV": 7.64, "zero_point_energy_kJ_per_mol": 70.7, "entropy_at_298_K_J_per_mol_K": 393, "strongest_harmonic_infrared_bands_[cm⁻¹,km/mol]": [[254, 230], [407, 165], [731, 206], [742, 154], [4003, 622]], "atoms_Å": "Zr 0.000 0.000 0.000; Cl 2.286 -0.582 -0.055; Cl -0.377 1.965 -1.248; O -0.516 0.305 1.793; H -0.879 0.335 2.673; O -1.013 -1.409 -0.752; H -1.594 -2.126 -0.985"}}, {"species": "ZrCl2(OH)", "name": "dichloro(hydroxo)zirconium", "formula": "HCl2OZr", "spin": "doublet", "⟨S²⟩_in_ωB97M-V": 0.751, "starts_relaxed": {"by the learned potential": 24, "by DFT, until clearly higher": 5}, "in_PBE0-D3(BJ)": {"bonds_to_the_centre": [{"ligand": "Cl", "count": 2, "distances_Å": {"Zr–Cl": 2.35}, "bond_order": 0.96, "relaxed_force_constant_N_per_m": 219, "ligand's_intrinsic_charge_e": -0.41}, {"ligand": "OH", "count": 1, "distances_Å": {"Zr–O": 1.888}, "bond_order": 1.13, "relaxed_force_constant_N_per_m": 435, "ligand's_intrinsic_charge_e": -0.33}], "angles_degrees": {"Cl–Zr–Cl": [122], "Cl–Zr–O": [119]}, "centre's_charge_e": {"intrinsic": 1.15, "Bader": 1.99}, "centre's_intrinsic_spin_population": 1.05, "dipole_moment_D": 2.92, "highest_filled_level_eV": -5.71, "orbital_gap_eV": 3.61, "zero_point_energy_kJ_per_mol": 38.0, "entropy_at_298_K_J_per_mol_K": 355, "strongest_harmonic_infrared_bands_[cm⁻¹,km/mol]": [[214, 160], [362, 129], [413, 116], [733, 175], [3990, 306]], "atoms_Å": "Zr 0.000 0.000 0.000; Cl 0.714 -2.234 -0.153; Cl 1.369 1.801 -0.634; O -1.733 0.360 0.655; H -2.608 0.541 0.986"}}, {"species": "OH", "name": "hydroxyl radical", "formula": "HO", "smiles": "[OH]", "spin": "doublet", "⟨S²⟩_in_ωB97M-V": 0.753}], "run_times": ["search over shapes, conformers and spins, with the learned potential OrbMol-v2, 3 runs (2 to 7 atoms): 13 to 31 s each on 4 vCPUs (AMD EPYC, Intel Xeon).", "PBE0-D3(BJ) relaxations and vibrations, in the DFT code, 3 runs (2 to 7 atoms): 5 to 697 s each on 4 vCPUs (AMD EPYC).", "single points in four functionals, with PBE0's charges and bond orders, in the DFT code, 3 runs (2 to 7 atoms): 8 to 130 s each on 4 vCPUs (AMD EPYC).", "PBE0 single points without and with spin–orbit coupling, in the DFT code, 3 runs (2 to 7 atoms): 4 to 40 s each on 4 vCPUs (AMD EPYC).", "CCSD(T) in a triple-zeta basis, and MP2 in a quadruple-zeta one, in the DFT code, 2 runs (5 to 7 atoms): 56 to 178 s each on 8 vCPUs (AMD EPYC).", "CCSD(T) in a triple-zeta basis, and MP2 in a quadruple-zeta one, in the DFT code (2 atoms): 3 s on 4 vCPUs (AMD EPYC).", "PBE0-D3(BJ) single points of the two unrelaxed fragments, in the DFT code (5 atoms): 13 s on 4 vCPUs (AMD EPYC)."]}